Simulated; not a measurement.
{"formula": "Ca3Si8P14", "space_group": "P2_1/c", "property": "point defect", "of": {"defect": "P vacancy", "site": ["P", "4e", 0.1628, 0.5471, 0.8732]}, "method": {"name": "DD-RSH-CAM supercell at one k-point, with the atoms held where r²SCAN left them after a search in PBEsol, and corrected for its size", "program": "VASP 6.6.1, with our DFT code for the band gap and the permittivities, and pydefect 0.10.1 for the correction", "known_error": "This sort of defect wasn't checked systematically, but donors' levels deeper than 0.1 eV were 0.4 eV from measured ones on average, and anion vacancies' 0.2 eV."}, "notes": ["The remaining notes are on the crystal's structure and ground state.", "The gap in r²SCAN is typically 20 to 30% too narrow, by our tests."], "caution": "Some of these results are doubtful; see the notes after them.", "values": {"host_band_gap_eV": 1.56, "stable_charges": [1, 0, -1], "further_charges_may_be_stable": true, "transition_levels": [{"charges": "+1/0", "above_valence_band_eV": 0.76, "below_conduction_band_eV": 0.8}, {"charges": "0/-1", "above_valence_band_eV": 1.34, "below_conduction_band_eV": 0.21}]}, "structure": {"cell": {"a": 12.176, "b": 13.566, "c": 6.248, "beta": 90.85}, "sites": [["Ca", "2a", 0, 0, 0], ["Ca", "4e", 0.3322, 0.1542, 0.8254], ["Si", "4e", 0.0834, 0.1872, 0.4632], ["Si", "4e", 0.111, 0.6859, 0.0417], ["Si", "4e", 0.3476, 0.5467, 0.8833], ["Si", "4e", 0.3499, 0.6879, 0.3829], ["P", "4e", 0.141, 0.0537, 0.6422], ["P", "4e", 0.1458, 0.1786, 0.129], ["P", "4e", 0.1628, 0.5471, 0.8732], ["P", "4e", 0.167, 0.6736, 0.3871], ["P", "4e", 0.4088, 0.1031, 0.2876], ["P", "4e", 0.4174, 0.5535, 0.2241], ["P", "4e", 0.4244, 0.6795, 0.7165]], "relaxed_in": "r²SCAN", "starting_structure": "a calculated one from the Materials Project"}, "ground_state": {"method": "r²SCAN", "program": "our DFT code", "energy_above_hull_meV_per_atom": 0, "magnetic_order": "none"}, "notes_on_the_results": {"notes": ["Charges from +3 to −3 were calculated, in a supercell of 100 atoms whose images lie 12.5 Å apart. There, at one mean-value k-point, away from Γ, VASP relaxed 22 defect structures with PBEsol, and then, with r²SCAN, the best at each charge that the defect held. A relaxation stops, often at its first step in the second functional, once it is predicted to gain under 4 meV more in the first or 8 meV in the second, and that gain is counted. One that runs out of steps may have up to 50 meV left. The size correction (after Kumagai and Oba) uses a static permittivity of 13.0 to 14.6 by axis. Of three sites it is on the one that is lowest at a charge of +1, by 0.23 and 1.30 eV in PBEsol. Its other charges were started only there, and on another site its levels may differ. Of the seven sites that P has, only three were calculated.", "VASP then ran DD-RSH-CAM on five of the defect's structures and on the perfect cell, with the atoms held. Those are the states that were stable in r²SCAN or might become so, and the hybrid hasn't tested any other charge. The valence-band top is the perfect cell's highest level, moved by r²SCAN's step from its k-point to the true top, and the gap of 1.6 eV is DD-RSH-CAM's by our DFT code. DD-RSH-CAM's share of exact exchange falls from 100% at short range to 10% at long range, which is the inverse of the crystal's electronic permittivity, and is half way between at 0.4 Å.", "As the Fermi level rises through the gap, the defect's charge seems to go from +1 to 0, then −1. (+1/0) lies 0.76 eV above the valence-band top and 0.80 eV below the conduction-band bottom. (0/−1) lies 1.34 eV above the valence-band top and 0.21 eV below the conduction-band bottom.", "Counting from the valence-band top, the study from r²SCAN's energies, in HSE06's gap of 1.5 eV, has (+1/0) at 0.71 eV; (0/−1) at 1.32 eV. That puts (+1/0) 0.81 eV and (0/−1) 0.21 eV below HSE06's conduction-band bottom.", "At a charge of +1, one P atom nearby moves 1.2 Å, to lie between two empty sites, and then has 3 Si at 2.27 to 2.44 Å. At a charge of 0, with one unpaired electron and 42% of the atoms' spin on one Si, one P atom nearby moves 1.8 Å, into the empty site (so that the vacancy is then on that atom's site), and then has 2 Si at 2.22 Å. At a charge of −1, its nearest P (at first 2.19 Å away) moves about 0.3 Å inwards, and its 2 nearest Si (at first 2.25 Å away) move by 0.3 to 0.6 Å inwards.", "At a charge of 0 the vacancy has moved from the site that is named to a neighbouring one, which may be of another kind. Only the nearest neighbours are listed, so longer bonds may be left out.", "The study in r²SCAN has these doubts, which the hybrid hasn't tested. A separate search, for the crystal's doping limits, found this defect lower, with a formation energy at the valence-band top of 2.36 eV at a charge of −1, though perhaps on another site. So a stable charge or a level may be missing or wrong here."]}, "run_times": {"this_property": ["Our DFT code, r²SCAN DFPT permittivity and Born charges with their ground state (50 atoms, 20 k-points, further k-points of its own for the field's response): 2.7 min on 16 vCPUs (AMD EPYC).", "Our DFT code, RPA@r²SCAN dielectric matrix at one q-point with its ground state (50 atoms, 2 k-points, 4,305 empty bands, 100 eV screening cutoff): 12 min on 16 vCPUs (AMD EPYC).", "Our DFT code, DD-RSH-CAM single point (50 atoms, 6 k-points): 3.0 min on 32 vCPUs (AMD EPYC).", "Our DFT code, DD-RSH-CAM's screened stand-in single point with band energies (50 atoms, 6 k-points, bands at 4 k-points): 9.6 min on 32 vCPUs (AMD EPYC).", "Our DFT code, r²SCAN single point (50 atoms, 12 k-points): 9 s on 16 vCPUs (AMD EPYC).", "Our DFT code, HSE06 single point with band energies (50 atoms, 6 k-points, bands at 4 k-points): 3.7 min on 32 vCPUs (AMD EPYC).", "Our DFT code, r²SCAN single point with band energies (50 atoms, 45 k-points, bands at 4 k-points): 20 s on 16 vCPUs (AMD EPYC).", "Our DFT code, r²SCAN DFPT Γ-point phonons, permittivity and Born charges with their ground state (50 atoms, 20 k-points, further k-points of its own for the field's response): 7.1 min on 16 vCPUs (AMD EPYC).", "pydefect, finite-size charge corrections, 27 runs: 2 to 3 s each on 4 vCPUs, summing to 56 s.", "Its runs, timed or not, include those on the perfect crystal, and the semilocal search for the defect's structures."]}}